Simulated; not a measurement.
{"material": "Au(111) on YVO₄(110) (zircon structure)", "family": "metal films on oxides and halides", "design": {"metal": "Au(111)", "substrate": "YVO4(110)"}, "interface": "Au(111) on YVO₄(110) (zircon structure)", "metal_structure": "fcc", "model": "A clean film on a clean face, at 0 K. It is strained to a common cell with at least six of its atoms to a layer, and never to a smaller one or a multiple of that, even where the two lattices match, so it usually meets the face at many different sites. The work of adhesion is the work to part them, or twice the metal's surface energy if that is less. The contact angle follows from it by the Young–Dupré equation.", "method": "r²SCAN+rVV10 with PAW at 450 eV, in the DFT code. The learned potential PET-MAD searched for the face's reconstruction and the film's placing, and DFT relaxed the lowest that it found, with the ceramic's lower half held and the film's outer layers rigid. There is no dipole correction. Each material's crystal and surface energy, and an insulator's band edges, were calculated once beforehand, and aren't among this design's timed runs.", "check_against_measurements": {"summary": "The work of adhesion was compared with published wetting, mostly read at second hand (Harding 1970, Ogino 1973, Li 1992, Gladkikh 2015, and others). Nearly all is of liquid drops, whose works were divided by 0.78, the median ratio of the liquids' measured tensions to the calculated surface energies. On 46 pairs, changes were 0.73 J/m² off, against 0.84 for predicting none, but changes of substrate alone were no better than predicting none, and Fe, Co and Ni on silica came out about 1 J/m² too low. So the least change is supported only for a change of metal. A single contact angle, fitted to all pairs, does better, at 0.60. Pairs that reacted in the laboratory were left out, though some are allowed here, such as Ti on MgO. The angle was not scored, and the height and the barrier are unchecked. Three pairs that were found later, on Y₂O₃ and BaTiO₃, were missed by 0.4 to 0.6 J/m², and leave those figures nearly as they are. Only 16 of the listed crystals were compared, so the rest are unchecked, as are films of Sb, Bi and compounds.", "properties": {"work of adhesion": {"bar": "missed, with an error in a change of 0.73 J/m² where at most 0.45 was allowed, and 73% of signs right where 80% were needed", "least_change_taken_as_resolved": "0.8 J/m²"}}, "failed": {"a work of adhesion's change between two substrates": "an error in a change of 0.68 J/m², against a bar of 0.45 and 0.60 for predicting no change"}}, "warnings": ["A barrier below about 1 eV may be no barrier at all, since r²SCAN's Fermi level stops near its own conduction edge, which lies up to 0.8 eV below HSE06's.", "There is no Hubbard U, and no spin unless the metal is a magnet, so electrons that pass to the oxide's cations are poorly described."], "work_of_adhesion_J_per_m2": 0.47, "work_to_part_J_per_m2": 0.47, "work_to_part_before_sides_relax_J_per_m2": 0.51, "work_to_part_by_PET_MAD_J_per_m2": 0.15, "given_back_as_sides_relax_J_per_m2": {"film": 0.01, "ceramic": 0.03}, "contact_angle_degrees": 128, "metal_surface_energy_J_per_m2": 1.22, "ceramic_surface_energy_mean_of_both_faces_J_per_m2": 1.07, "first_layer_above_highest_ceramic_atom_angstrom": 2.52, "first_layer_to_nearest_ceramic_atom": {"Au–O": {"least_angstrom": 2.54, "mean_angstrom": 3.06, "film_atoms": 13, "film_atoms_near_the_least": 2, "near_means_within_angstrom": 0.35}, "Au–Y": {"least_angstrom": 3.53, "mean_angstrom": 4.14, "film_atoms": 13, "film_atoms_near_the_least": 4, "near_means_within_angstrom": 0.35}, "Au–V": {"least_angstrom": 3.59, "mean_angstrom": 4.1, "film_atoms": 13, "film_atoms_near_the_least": 4, "near_means_within_angstrom": 0.35}}, "in_the_top_angstrom_of_a_cell_of_the_bare_face": "2 O and 1 V", "area_angstrom2": 94.5, "film_principal_strains": [0.0392, -0.0389], "angle_as_laid_between_film_shortest_in_plane_bond_and_face_shortest_repeat_degrees": 16.4, "k_mesh": [3, 3, 1], "electron_barrier_with_HSE06_edges_eV": 0.74, "ceramic_HSE06_gap_on_its_mesh_eV": 4.5, "barrier_range_over_the_middle_atoms_eV": 0.2, "barrier_definition": "The bulk's HSE06 conduction edge, lined up on the electrostatic potential at the slab's middle atoms, less the slab's r²SCAN+rVV10 Fermi level. The range is the span of those atoms' line-ups. That span is between single sites of a thin, relaxed slab, and isn't the mean's error. In 173 test designs the innermost atoms alone moved the mean by at most about 0.25 eV.", "bulk_HSE06_and_r2SCAN_edges_seconds_on_16_CPUs": 278, "crystals": ["YVO₄ is indexed in I41/amd, with a = 7.105 Å, c = 6.272 Å, as DFT relaxed it. It started from the Crystallography Open Database's entry 9009764, which PET-MAD relaxed first."], "structure_relaxed_by_PET_MAD": {"cell_angstrom": [[-8.523, 5.32, 0.0], [-0.72, -10.641, 0.0], [0.0, 0.0, 30.191]], "elements": ["O", "O", "O", "O", "O", "O", "Y", "Y", "Y", "V", "V", "V", "O", "O", "O", "O", "O", "O", "O", "O", "O", "O", "O", "O", "Y", "Y", "Y", "V", "V", "V", "O", "O", "O", "O", "O", "O", "O", "O", "O", "O", "O", "O", "Y", "Y", "Y", "V", "V", "V", "O", "O", "O", "O", "O", "O", "O", "O", "O", "O", "O", "O", "Y", "Y", "Y", "V", "V", "V", "O", "O", "O", "O", "O", "O", "Au", "Au", "Au", "Au", "Au", "Au", "Au", "Au", "Au", "Au", "Au", "Au", "Au", "Au", "Au", "Au", "Au", "Au", "Au", "Au", "Au", "Au", "Au", "Au", "Au", "Au", "Au", "Au", "Au", "Au", "Au", "Au", "Au", "Au", "Au", "Au", "Au", "Au", "Au", "Au", "Au", "Au", "Au", "Au", "Au", "Au", "Au", "Au", "Au", "Au", "Au", "Au"], "positions_angstrom": [[-0.342, -3.868, 5.5], [-2.943, 1.452, 5.5], [-6.264, -3.868, 5.5], [-2.982, -1.449, 5.501], [-6.303, -6.769, 5.501], [-8.904, -1.449, 5.501], [-4.623, -2.659, 6.578], [-7.224, 2.661, 6.578], [-2.022, -7.98, 6.578], [-0.363, -5.318, 6.372], [-2.964, 0.002, 6.372], [-6.285, -5.318, 6.372], [-7.462, 0.364, 7.326], [-1.539, 0.364, 7.326], [-4.86, -4.957, 7.326], [-4.39, -0.36, 7.323], [-7.712, -5.681, 7.323], [-1.789, -5.681, 7.323], [-3.048, -3.08, 8.087], [-5.649, 2.24, 8.087], [-8.97, -3.08, 8.087], [-0.278, -2.238, 8.085], [-3.599, -7.559, 8.085], [-6.2, -2.238, 8.085], [-3.323, -5.32, 8.95], [-5.924, 0.0, 8.95], [-0.002, 0.0, 8.95], [-1.662, -2.66, 9.0], [-4.263, 2.66, 9.0], [-7.584, -2.66, 9.0], [-1.451, -4.076, 9.915], [-4.052, 1.245, 9.915], [-7.373, -4.076, 9.915], [-1.87, -1.245, 9.915], [-5.191, -6.565, 9.915], [-7.792, -1.245, 9.915], [-4.828, -1.246, 10.597], [-7.42, 4.068, 10.593], [-2.225, -6.572, 10.592], [-7.016, 1.242, 10.602], [-1.816, -9.394, 10.599], [-4.424, -4.072, 10.597], [-0.36, -5.323, 11.525], [-2.967, -0.004, 11.525], [-6.286, -5.323, 11.525], [-4.628, -2.659, 11.515], [-7.222, 2.657, 11.515], [-2.024, -7.981, 11.514], [-3.247, -2.232, 12.437], [-5.851, 3.082, 12.452], [-0.646, -7.547, 12.44], [-8.608, 2.23, 12.43], [-3.408, -8.413, 12.432], [-6.006, -3.084, 12.441], [-1.43, -0.404, 13.18], [-4.746, -5.727, 13.174], [-7.339, -0.399, 13.197], [-1.909, -4.917, 13.164], [-4.514, 0.395, 13.191], [-7.837, -4.915, 13.163], [-1.665, -2.668, 13.934], [-4.258, 2.658, 13.944], [-7.597, -2.671, 13.943], [-3.324, -5.323, 14.089], [-5.922, -0.011, 14.123], [-0.006, -0.002, 14.093], [-8.445, 3.865, 14.975], [-3.247, -6.781, 14.966], [-5.862, -1.466, 15.018], [-3.39, -3.873, 14.983], [-5.982, 1.433, 15.034], [-0.784, -9.189, 14.985], [-7.453, -6.459, 17.485], [-10.162, -5.692, 17.518], [-9.665, -8.565, 17.47], [-9.163, -11.414, 17.46], [-7.936, -3.607, 17.48], [-12.806, -4.817, 17.478], [-12.313, -7.673, 17.483], [-11.817, -10.56, 17.538], [-10.632, -2.805, 17.475], [-6.985, -9.33, 17.495], [-14.994, -6.921, 17.486], [-13.807, 0.854, 17.484], [-13.315, -1.984, 17.467], [-6.892, -4.904, 19.925], [-9.566, -4.085, 19.908], [-9.073, -6.952, 19.91], [-8.577, -9.81, 19.898], [-8.093, -12.678, 19.904], [-12.242, -3.259, 19.916], [-11.758, -6.13, 19.931], [-11.262, -8.993, 19.932], [-10.05, -1.224, 19.92], [-14.92, -2.451, 19.91], [-14.435, -5.315, 19.887], [-13.943, -8.172, 19.895], [-12.734, -0.398, 19.921], [-6.31, -3.307, 22.324], [-8.988, -2.489, 22.324], [-8.498, -5.354, 22.324], [-8.009, -8.218, 22.324], [-7.519, -11.083, 22.324], [-11.666, -1.67, 22.324], [-11.176, -4.535, 22.324], [-10.687, -7.4, 22.324], [-10.197, -10.265, 22.324], [-14.344, -0.852, 22.324], [-13.854, -3.716, 22.324], [-13.364, -6.581, 22.324], [-12.875, -9.446, 22.324], [-7.442, -6.581, 24.691], [-10.12, -5.763, 24.691], [-9.631, -8.628, 24.691], [-9.141, -11.492, 24.691], [-7.932, -3.716, 24.691], [-12.798, -4.944, 24.691], [-12.309, -7.809, 24.691], [-11.819, -10.674, 24.691], [-10.61, -2.898, 24.691], [-6.953, -9.446, 24.691], [-14.987, -6.99, 24.691], [-13.777, 0.785, 24.691], [-13.288, -2.079, 24.691]]}, "structure_relaxed_by_DFT": {"cell_angstrom": [[-8.523, 5.32, 0.0], [-0.72, -10.641, 0.0], [0.0, 0.0, 30.191]], "elements": ["O", "O", "O", "O", "O", "O", "Y", "Y", "Y", "V", "V", "V", "O", "O", "O", "O", "O", "O", "O", "O", "O", "O", "O", "O", "Y", "Y", "Y", "V", "V", "V", "O", "O", "O", "O", "O", "O", "O", "O", "O", "O", "O", "O", "Y", "Y", "Y", "V", "V", "V", "O", "O", "O", "O", "O", "O", "O", "O", "O", "O", "O", "O", "Y", "Y", "Y", "V", "V", "V", "O", "O", "O", "O", "O", "O", "Au", "Au", "Au", "Au", "Au", "Au", "Au", "Au", "Au", "Au", "Au", "Au", "Au", "Au", "Au", "Au", "Au", "Au", "Au", "Au", "Au", "Au", "Au", "Au", "Au", "Au", "Au", "Au", "Au", "Au", "Au", "Au", "Au", "Au", "Au", "Au", "Au", "Au", "Au", "Au", "Au", "Au", "Au", "Au", "Au", "Au", "Au", "Au", "Au", "Au", "Au", "Au"], "positions_angstrom": [[-0.342, -3.868, 5.5], [-2.943, 1.452, 5.5], [-6.264, -3.868, 5.5], [-2.982, -1.449, 5.501], [-6.303, -6.769, 5.501], [-8.904, -1.449, 5.501], [-4.623, -2.659, 6.578], [-7.224, 2.661, 6.578], [-2.022, -7.98, 6.578], [-0.363, -5.318, 6.372], [-2.964, 0.002, 6.372], [-6.285, -5.318, 6.372], [-7.462, 0.364, 7.326], [-1.539, 0.364, 7.326], [-4.86, -4.957, 7.326], [-4.39, -0.36, 7.323], [-7.712, -5.681, 7.323], [-1.789, -5.681, 7.323], [-3.048, -3.08, 8.087], [-5.649, 2.24, 8.087], [-8.97, -3.08, 8.087], [-0.278, -2.238, 8.085], [-3.599, -7.559, 8.085], [-6.2, -2.238, 8.085], [-3.323, -5.32, 8.95], [-5.924, 0.0, 8.95], [-0.002, 0.0, 8.95], [-1.662, -2.66, 9.0], [-4.263, 2.66, 9.0], [-7.584, -2.66, 9.0], [-1.451, -4.076, 9.915], [-4.052, 1.245, 9.915], [-7.373, -4.076, 9.915], [-1.87, -1.245, 9.915], [-5.191, -6.565, 9.915], [-7.792, -1.245, 9.915], [-4.831, -1.25, 10.575], [-7.426, 4.068, 10.576], [-2.23, -6.573, 10.571], [-7.016, 1.252, 10.572], [-1.819, -9.387, 10.571], [-4.42, -4.067, 10.572], [-0.358, -5.321, 11.53], [-2.966, -0.001, 11.532], [-6.282, -5.323, 11.533], [-4.626, -2.66, 11.506], [-7.221, 2.659, 11.508], [-2.026, -7.98, 11.504], [-3.246, -2.242, 12.428], [-5.844, 3.072, 12.436], [-0.645, -7.559, 12.424], [-8.6, 2.237, 12.43], [-3.406, -8.405, 12.426], [-6.002, -3.081, 12.432], [-1.429, -0.418, 13.133], [-4.752, -5.738, 13.14], [-7.345, -0.416, 13.141], [-1.896, -4.908, 13.125], [-4.495, 0.402, 13.155], [-7.819, -4.912, 13.135], [-1.662, -2.666, 13.964], [-4.257, 2.657, 13.976], [-7.595, -2.67, 13.963], [-3.318, -5.327, 14.044], [-5.924, -0.012, 14.063], [-0.005, -0.004, 14.047], [-8.453, 3.885, 14.944], [-3.233, -6.769, 14.922], [-5.864, -1.45, 14.965], [-3.388, -3.894, 14.939], [-6.002, 1.417, 14.966], [-0.799, -9.205, 14.933], [-7.465, -6.43, 17.498], [-10.176, -5.681, 17.534], [-9.687, -8.561, 17.455], [-9.176, -11.396, 17.448], [-7.941, -3.58, 17.457], [-12.817, -4.802, 17.45], [-12.317, -7.65, 17.471], [-11.836, -10.54, 17.562], [-10.644, -2.786, 17.507], [-6.999, -9.304, 17.51], [-15.011, -6.911, 17.496], [-13.818, 0.854, 17.481], [-13.335, -1.987, 17.437], [-6.9, -4.898, 19.897], [-9.567, -4.084, 19.876], [-9.078, -6.954, 19.878], [-8.589, -9.811, 19.874], [-8.1, -12.672, 19.88], [-12.252, -3.26, 19.884], [-11.77, -6.124, 19.903], [-11.267, -8.98, 19.908], [-10.055, -1.225, 19.898], [-14.924, -2.448, 19.89], [-14.44, -5.316, 19.858], [-13.945, -8.181, 19.864], [-12.741, -0.404, 19.885], [-6.305, -3.319, 22.232], [-8.983, -2.5, 22.232], [-8.493, -5.365, 22.232], [-8.004, -8.23, 22.232], [-7.514, -11.094, 22.232], [-11.661, -1.682, 22.232], [-11.171, -4.546, 22.232], [-10.682, -7.411, 22.232], [-10.192, -10.276, 22.232], [-14.339, -0.863, 22.232], [-13.849, -3.728, 22.232], [-13.36, -6.593, 22.232], [-12.87, -9.458, 22.232], [-7.438, -6.593, 24.599], [-10.115, -5.774, 24.599], [-9.626, -8.639, 24.599], [-9.136, -11.504, 24.599], [-7.927, -3.728, 24.599], [-12.793, -4.956, 24.599], [-12.304, -7.82, 24.599], [-11.814, -10.685, 24.599], [-10.605, -2.909, 24.599], [-6.948, -9.458, 24.599], [-14.982, -7.002, 24.599], [-13.772, 0.774, 24.599], [-13.283, -2.091, 24.599]]}, "run_times": ["search of a film's placings with PET-MAD (124 atoms): 61 s on 16 vCPUs (Intel Xeon).", "r²SCAN+rVV10 relaxation of a slab, 5 runs (52 to 124 atoms): 37 to 307 s each on 16 vCPUs (AMD EPYC).", "r²SCAN+rVV10 levels of a slab (124 atoms): 128 s on 16 vCPUs (AMD EPYC)."]}